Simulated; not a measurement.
{"formula": "Bi2IrO6", "space_group": "Pc", "property": "surface energy and work function", "of": {"face": "(0 1 0)", "termination": "O, with O at 0.23 Å and O at 0.87 Å beneath it as cut"}, "method": {"name": "r²SCAN on a slab", "program": "dft", "known_error": "In our r²SCAN tests on four faces of Fe and Ni, work functions were 0.25 to 1.0 eV too low, and Fe's mean surface energy matched measurement; other magnets' are untested."}, "notes": ["The slab was started in the crystal's magnetic order, and no other was tried at the face.", "The surface stress is rough: in our test on one face of a metal, it went from 0.8 to 1.9 N/m with the mesh and the thickness.", "The moments are sizes, for each element's outermost atoms, however deep those lie. Each is within a sphere whose radius is about 0.4 of its atom's shortest bond, so a change in that bond at the face changes the value by that alone.", "The cut parts a slightly buckled plane of atoms, and a face that ends in the whole plane can have very different values.", "The cut breaks 13.5 Bi–O (2.22 to 2.40 Å) and 4.5 Ir–O (1.95 Å) bonds per nm², for the two new faces together.", "The slab is bare and stoichiometric. A learned potential (PET-OMat) chose its cut and starting positions, from which r²SCAN relaxed it. A reconstruction may have been missed, and no other thickness was tried.", "The values leave out spin–orbit coupling.", "The remaining notes are on the crystal's structure and ground state.", "Without a U, r²SCAN can turn an insulating oxide or halide with moments into a metal.", "The magnetic orders were compared without spin–orbit coupling, which is strong on Ir, and can change which is lowest.", "r²SCAN can give a metal moments that are too large, or that the real one lacks, and can choose the wrong order."], "caution": "The crystal's structure or ground state is in some doubt; see the notes after the results.", "structure": {"cell": {"a": 8.783, "b": 5.273, "c": 5.273, "beta": 106.88}, "sites": [["Bi", "2a", 0, 0.2373, 0], ["Bi", "2a", 0.3157, 0.2637, 0.6532], ["Ir", "2a", 0.6539, 0.2494, 0.2643], ["O", "2a", 0.1525, 0.0076, 0.8086], ["O", "2a", 0.159, 0.4916, 0.3129], ["O", "2a", 0.4325, 0.3274, 0.1432], ["O", "2a", 0.6019, 0.0486, 0.5361], ["O", "2a", 0.6997, 0.4483, 0.9863], ["O", "2a", 0.874, 0.1717, 0.3788]], "relaxed_in": "r²SCAN", "starting_structure": "a guess, made by putting other elements into another crystal's structure, and relaxing or resizing it with learned potentials", "slab": {"atoms": 36, "thickness_A": 10.5, "surface_cell": {"a": 5.27, "b": 8.78, "gamma": 73.1}}}, "values": {"surface_energy_J_per_m2": 0.82, "work_function_eV": 5.96, "tensile_surface_stress_averaged_over_directions_N_per_m": -0.2, "outer_atoms_move_out_from_slab_middle_A": {"O": 0.19}, "moment_within_spheres_of_topmost_atoms_μB": {"Ir": 0.49}, "their_moment_within_spheres_in_the_crystal_μB": {"Ir": 0.8}}, "ground_state": {"method": "r²SCAN", "program": "dft", "energy_above_hull_meV_per_atom": 16, "magnetic_order": "antiferromagnetic"}, "notes_on_the_results": {"notes": ["The slab has a gap of 0.17 eV, at whose middle the Fermi level is taken.", "The remaining notes are on the crystal's structure and ground state.", "Learned potentials relaxed some other structures of this formula and put them higher, and DFT didn't calculate them, so one may still be lower.", "Spin–orbit coupling takes the ground state's density of states at the Fermi level from 0.07 to 0.17 per eV per atom."]}, "run_times": {"this_property": ["The learned potential PET-OMat, first guess at the structure, which DFT may not use (18 atoms): 9 s on 4 vCPUs (AMD EPYC).", "The learned potential PET-OMat, screening and relaxations of candidate slabs, 5 runs: from 75 s (at most 96 atoms, 1 face) to 8.2 min (at most 96 atoms, 15 faces) on 16 vCPUs (AMD EPYC), summing to 19 min.", "r²SCAN relaxation in a fixed cell, 7 runs (spin-polarised, cell with vacuum): from 5.3 min (36 atoms, 35 k-points, 10 steps) to 13 min (72 atoms, 28 k-points, 10 steps) on 16 vCPUs (AMD EPYC), summing to 59 min.", "r²SCAN single point, 7 runs (spin-polarised): from 2.9 min (18 atoms, 1,001 k-points) to 11 min (72 atoms, 66 k-points, cell with vacuum) on 16 vCPUs, summing to 43 min.", "r²SCAN single point, 2 runs (spin-polarised): 3.8 min (36 atoms, 528 k-points) and 5.3 min (72 atoms, 66 k-points, cell with vacuum) on 32 vCPUs (AMD EPYC).", "r²SCAN single point with band energies (36 atoms, 77 k-points, bands at 29 k-points, spin-polarised, cell with vacuum): 6.1 min on 16 vCPUs (AMD EPYC).", "Together these used 39 vCPU-hours.", "These runs were for 5 cuts of its faces together."]}}